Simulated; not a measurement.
{"material": "perovskite BaTiO₃, as a (110) film clamped to the lattice of SrRuO₃", "wanted": "its permittivity, soft modes and gap, as a capacitor's dielectric", "series": ["perovskite ATiO₃, as a (110) film clamped to the lattice of SrRuO₃: A changes", "perovskite BaTiO₃, as a (hkl) film clamped to the lattice of SrRuO₃: the film's plane changes"], "method": "Plane-wave PAW DFT in VASP 6.6.1 (a patched build, r10), at 0 K and without spin, in a neutral periodic cell, Ba₄Ti₄O₁₂. It has a cutoff of 600 eV, mostly the GW potentials, a correction for Pulay stress, and 16 k-points, moved a quarter of a step off Γ. The learned potential PET-MAD searched for distortions from 34 shaken starts, in 2 orientations, and PBEsol relaxed its lowest 2 minima and went on from the lowest. Each functional relaxed the atoms and the lattice itself, and went on downhill wherever a vibration at Γ was unstable, alone or with a strain, whose stiffness was taken from the learned potential. So only distortions with this cell's period were tried. The film is a bulk cell with no surfaces, which can stretch and shear out of its plane. Its strain is counted from the stress-free cell's lattice in the same functional, made cubic at its own volume, and is positive in tension. The electrode gives only its lattice, which is relaxed in that functional without spin. The misfit is between the two crystals' lattices, each averaged to its ideal phase's symmetry. Force constants are by central differences: along all 57 directions in PBEsol, and along the soft and polar ones (8 in r²SCAN+rVV10 and 9 in the LDA) in the others, with PBEsol's between the rest. Optical permittivities and Born charges are by perturbation theory, which VASP doesn't have for meta-GGAs. So each permittivity that is labelled r²SCAN+rVV10 has that functional's structure and forces, but PBEsol's optical part and Born charges on that structure. For fields of 1 MV/cm, the atoms are relaxed at fixed strain under the field's forces on their zero-field Born charges, with the symmetry that the field leaves. Gaps are on a finer mesh through Γ. A hybrid's is for the r²SCAN+rVV10 structure, as PBEsol's gap there plus the hybrid's change from it on a coarse mesh. The dielectric-dependent hybrid is PBE0 with its share of exact exchange set to 1 over PBEsol's mean optical permittivity there.", "definitions": "Permittivities are relative and at fixed strain, for one domain with classical ions at 0 K, and have no part from moving walls, hopping defects or carriers. a, b and c are the conventional axes of the ideal perovskite structure, as this cell deforms them. Where it shears them, values along a, b and c are along the three perpendicular directions that lie nearest to them. A mean is a third of the trace. A numerical range is for every force constant being 0.1 eV/Å² stiffer or softer, and a permittivity is given as over a value where a direction that carries a dipole is too flat to resolve. The permittivity between two fields is the change in electric displacement over the change in field, each applied to the relaxed cell. An axis's soft mode is the lowest transverse vibration that gives at least a tenth of the ions' permittivity along it, or else the one that gives most. Where several give about a tenth, a slight change in the forces can change which that is. Even with no strain, a film's plane can split equal vibrations, and so their share. A negative frequency is an imaginary one. A polar distortion is one that allows a polarisation which the ions on their ideal sites wouldn't, and may be only a dopant's off-centring. Shifts are from the nearest ideal sites, less the anions' mean shift. Their polarisation has no part from the electrons, and includes that of the atoms that move around a dopant or vacancy, which isn't ferroelectricity. Space groups hold within 0.012 Å, and coordinations are Hoppe's effective ones. A cell's framework is the bonds of the cations on Ti's sites, up to 1.3 times each one's mean length. The cell counts as its phase while it keeps most of the ideal framework's bonds, gains few others, and keeps roughly its shape, so it may be tilted, distorted, or rebuilt around a dopant.", "known_errors": ["Against measurements, where the first method is judged by marks that were set beforehand. In these checks alone, a cell with any polar distortion counts as having a 1/ε of 0, since none of the measured crystals is ferroelectric.", "1/ε of titanates and KTaO₃ at room temperature, in r²SCAN+rVV10, PBEsol and the LDA: 5 values are off by a mean 46%, 61% and 32%, or with signs −43%, −61% and −12% (mark 20%). That misses. Scored again afterwards, with each polar cell's own permittivity: 5 values are off by a mean 36%, 42% and 32%, or with signs −33%, −41% and −12%.", "1/ε of rutile, titanates and BaZrO₃ under 50 K, in r²SCAN+rVV10, PBEsol and the LDA: 6 values are off by a mean 32%, 49% and 31%, or with signs −27%, −49% and −2.7% (mark 20%). That misses.", "1/ε between undoped oxides or their axes, in r²SCAN+rVV10, PBEsol and the LDA: 20 changes are off by 23%, 24% and 26% of their mean size (mark 50%); the sign is right in 20, 20 and 20 of 20 (mark 80%). That passes. Scored again afterwards, with each polar cell's own permittivity: 20 changes are off by 24%, 26% and 26% of their mean size; the sign is right in 20, 19 and 20 of 20.", "Whether a crystal, alloy or strained film is ferroelectric when cold, in r²SCAN+rVV10, PBEsol and the LDA: it's right in 17, 15 and 17 of 19 (mark 80%). That passes.", "Anatase's soft mode under strain, with no measurement on strained rutile, in r²SCAN+rVV10, PBEsol and the LDA: 3 changes are off by 113%, 121% and 62% of their mean size (mark 50%); the sign is right in 3, 3 and 3 of 3 (mark 100%). That misses.", "SrTiO₃'s permittivity between ±1 MV/cm at room temperature, from a fit that is probably extrapolated, and which of two directions in rutile a field lowers more, in r²SCAN+rVV10, PBEsol and the LDA: 1 value is off by 39%, 54% and 17%, or with signs 39%, 54% and 17% (mark 30%); the sign is right in 1, 1 and 1 of 1 (mark 100%). That misses.", "Undoped oxides' soft modes at room temperature, in r²SCAN+rVV10, PBEsol and the LDA: 11 values are off by a mean 17%, 27% and 15%, or with signs −14%, −27% and −9% (mark 15%). That misses.", "Lattice constants from rutile to RuO₂, IrO₂ and SnO₂, in r²SCAN+rVV10, PBEsol and the LDA: 6 changes are off by 10%, 17% and 16% of their mean size (mark 20%); the sign is right in 6, 6 and 6 of 6 (mark 100%). That passes.", "Undoped oxides' lattice constants at room temperature, in r²SCAN+rVV10, PBEsol and the LDA: 12 values are off by a mean 0.2%, 0.3% and 1.2%, or with signs −0.2%, −0.3% and −1.2% (mark 0.5%). That passes.", "Undoped oxides' optical permittivity, which for the first method is PBEsol's on its structure, in r²SCAN+rVV10, PBEsol and the LDA: 7 values are off by a mean 15%, 16% and 15%, or with signs 15%, 16% and 15% (mark 10%). That misses.", "Undoped oxides' gaps, mostly optical ones, in HSE06, the dielectric-dependent hybrid, r²SCAN+rVV10, PBEsol and the LDA: 18 values are off by a mean 8%, 6%, 29%, 42% and 40%, or with signs −2.6%, 3.0%, −29%, −42% and −40% (mark 10%); 11 changes are off by 38%, 20%, 38%, 48% and 43% of their mean size (mark 50%); the sign is right in 10, 11, 10, 9 and 10 of 11 (mark 80%). That passes.", "A ferroelectric cell's permittivity is that of one frozen domain. So a dopant or strain that makes it more polar can lower it here, and yet raise it at room temperature, by bringing the Curie point nearer. No such permittivity has a check against measurements.", "A finer k-mesh moved a soft mode's force constant by up to 0.1 eV/Å² in rutile, anatase and SrTiO₃, which is about 3% of a permittivity of 100, and 30% of one of 1,000. Equivalent axes can differ by as much. Four cases were repeated whole on finer meshes, which moved their gaps by under 1%.", "In the first 63 repeats in Quantum ESPRESSO, with other potentials, PBEsol's 1/ε differed by a median 3%. Soft crystals differed more: KTaO₃'s permittivity was about 330 here and 2,500 there, and BaO's 109 and 75.", "The learned potential slightly favours polar forms. Of the first 135 cells that were searched again from another seed, two ended lower, by 1 and 4 meV per formula unit. "], "doubts": ["Some of these results are doubtful; see the notes after them."], "static_permittivity_normal_to_the_film": {"r²SCAN+rVV10": 35.7, "PBEsol": 41.1, "LDA": 64.9}, "static_permittivity_along_a_b_c": {"r²SCAN+rVV10": [41.3, 41.3, 158], "PBEsol": [46.6, 46.6, 169], "LDA": [71.7, 71.7, 121]}, "mean_static_permittivity": {"r²SCAN+rVV10": 80.3, "PBEsol": 87.4, "LDA": 88.0}, "principal_static_permittivities": {"r²SCAN+rVV10": [35.7, 46.9, 158], "PBEsol": [41.1, 52.1, 169], "LDA": [64.9, 78.4, 121]}, "optical_permittivity_along_a_b_c": {"PBEsol on the r²SCAN+rVV10 structure": [5.98, 5.98, 6.41], "PBEsol": [6.04, 6.04, 6.44], "LDA": [6.29, 6.29, 6.6]}, "normal to the film": {"static_permittivity's_numerical_range": {"r²SCAN+rVV10": [35.3, 36.2], "PBEsol": [40.5, 41.7], "LDA": [63.5, 66.4]}, "permittivity_between_fields_of_±1_MV_per_cm": {"r²SCAN+rVV10": 35.8, "PBEsol": 41.7, "LDA": 77.3}, "polarisation_gained_in_each_field_uC_per_cm2": {"r²SCAN+rVV10": [2.88, 3.29], "PBEsol": [3.27, 3.93], "LDA": [4.81, 8.7]}, "energy_stored_in_each_field_J_per_cm3": {"r²SCAN+rVV10": [1.41, 1.67], "PBEsol": [1.58, 2.03], "LDA": [2.24, 5.14]}}, "soft_mode_along_a_b_c_per_cm": {"r²SCAN+rVV10": [204, 204, 131], "PBEsol": [192, 192, 127], "LDA": [173, 173, 156]}, "its_share_of_the_ions'_permittivity": {"r²SCAN+rVV10": [0.11, 0.11, 0.97], "PBEsol": [0.14, 0.14, 0.98], "LDA": [0.12, 0.12, 0.97]}, "the_cell's_lowest_and_highest_optical_vibration_per_cm": {"PBEsol": [105, 791]}, "gap_eV": {"r²SCAN+rVV10": 2.44, "PBEsol": 2.03, "LDA": 1.91, "HSE06": 3.55, "dielectric-dependent hybrid": 3.5}, "dielectric-dependent_hybrid's_share_of_exact_exchange": 0.163, "space_group": {"r²SCAN+rVV10": "Amm2, with a polar distortion", "PBEsol": "Amm2, with a polar distortion", "LDA": "Amm2, with a polar distortion"}, "a_b_c_A": {"r²SCAN+rVV10": [3.989, 3.989, 3.91], "PBEsol": [3.976, 3.976, 3.9], "LDA": [3.934, 3.934, 3.864]}, "angles_deg": {"r²SCAN+rVV10": [90.0, 90.0, 87.7], "PBEsol": [90.0, 90.0, 87.8], "LDA": [90.0, 90.0, 88.0]}, "volume_per_formula_unit_A3": {"r²SCAN+rVV10": 62.16, "PBEsol": 61.61, "LDA": 59.77}, "mean_polar_shift_of_Ti_along_a_b_c_A": {"r²SCAN+rVV10": [0.113, 0.113, 0.0], "PBEsol": [0.108, 0.108, 0.0], "LDA": [0.081, 0.081, 0.0]}, "polarisation_of_the_ions'_shifts_by_formal_charges_uC_per_cm2": {"r²SCAN+rVV10": 20.8, "PBEsol": 20.4, "LDA": 15.6}, "mean_angle_at_the_anions_that_join_octahedra_deg": {"r²SCAN+rVV10": 173.2, "PBEsol": 173.3, "LDA": 174.9}, "as_a_film": {"normal_along_a_b_c": [0.71, 0.71, 0.0], "electrode's_a_A": {"r²SCAN+rVV10": [3.91], "PBEsol": [3.9], "LDA": [3.864]}, "strain_of_a_that_sets_the_plane_percent": {"r²SCAN+rVV10": [-2.4], "PBEsol": [-2.26], "LDA": [-2.12]}, "mean_stress_in_the_plane_GPa": {"r²SCAN+rVV10": -8.1, "PBEsol": -7.4, "LDA": -8.2}, "energy_over_the_stress-free_cell_meV_per_formula_unit": {"r²SCAN+rVV10": 67.9, "PBEsol": 57.9, "LDA": 59.9}}, "what_explains_them_in_r²SCAN+rVV10": {"by_element": {"Ba": {"mean_bond_A": 2.796, "shortest_bond_A": 2.758, "coordination": 11.9, "largest_shift_A": 0.08, "mean_PBEsol_born_charge_along_a_b_c_e": [2.82, 2.82, 2.77]}, "Ti": {"mean_bond_A": 1.949, "shortest_bond_A": 1.868, "coordination": 5.4, "largest_shift_A": 0.16, "mean_PBEsol_born_charge_along_a_b_c_e": [6.21, 6.21, 7.04]}, "O": {"largest_shift_A": 0.02, "mean_PBEsol_born_charge_along_a_b_c_e": [-3.01, -3.01, -3.27]}}, "framework's_bonds": {"ideal": 24, "lost": 0, "new": 0}, "valence_edge": {"over_the_mean_potential_at_the_oxygen_cores_eV": 122.11, "elements'_shares": {"O": 0.99}}, "conduction_edge": {"over_the_mean_potential_at_the_oxygen_cores_eV": 124.55, "elements'_shares": {"Ti": 0.93, "O": 0.05}}}, "changes": {"from": "perovskite BaTiO₃, as a (110) film at 0% biaxial strain", "1000 over the static permittivity normal to the film": {"r²SCAN+rVV10": 1.5, "PBEsol": 1.5, "LDA": 0.8, "methods_agree_on_the_sign": "yes"}, "1000 over the mean static permittivity": {"r²SCAN+rVV10": -8.3, "PBEsol": -6.8, "LDA": -0.2, "methods_agree_on_the_sign": "too close to tell"}, "the permittivity between fields of ±1 MV/cm normal to the film": {"r²SCAN+rVV10": -2.2, "PBEsol": -3.1, "LDA": -248.7, "methods_agree_on_the_sign": "yes"}, "the gap, in eV": {"r²SCAN+rVV10": -0.32, "PBEsol": -0.29, "LDA": -0.22, "HSE06": -0.32, "dielectric-dependent hybrid": -0.39, "methods_agree_on_the_sign": "yes"}}, "r²SCAN+rVV10_structure": {"cell_A": [[3.988, 0.079, -3.91], [3.988, 0.079, 3.91], [-0.157, -7.977, 0.0]], "fractional_positions": {"Ba": "0.0031 0.0031 0.4969; 0.0031 0.0031 0.9969; 0.5031 0.5031 0.4969; 0.5031 0.5031 0.9969", "Ti": "0.0096 0.5096 0.7404; 0.0096 0.5096 0.2404; 0.5096 0.0096 0.7404; 0.5096 0.0096 0.2404", "O": "0.9972 0.4972 0.5061; 0.9972 0.4972 0.0061; 0.2461 0.2461 0.7539; 0.4972 0.9972 0.5061; 0.2461 0.2461 0.2539; 0.4972 0.9972 0.0061; 0.2439 0.7439 0.7528; 0.2439 0.7439 0.2528; 0.7439 0.2439 0.7528; 0.7461 0.7461 0.7539; 0.7439 0.2439 0.2528; 0.7461 0.7461 0.2539"}}, "notes_on_the_results": {"doubts": ["In the LDA a field of 1 MV/cm polarises it over 50% more than its static permittivity would, so it's probably driven into or near another form, and may not come back.", "In r²SCAN+rVV10, PBEsol and the LDA the cell is polar, so its permittivity may be a frozen ferroelectric's, and far from that at room temperature."]}, "run_times": ["a search with the learned potential PET-MAD, 3 runs (20 atoms): 81 to 111 s each on 16 vCPUs (AMD EPYC).", "PBEsol relaxation in VASP, 8 runs (20 atoms): 145 to 1,332 s each on 16 vCPUs (AMD EPYC, Intel Xeon).", "PBEsol forces on displaced atoms in VASP, 4 runs (20 atoms): 656 to 1,052 s each on 16 vCPUs (AMD EPYC).", "r²SCAN+rVV10 relaxation in VASP, 3 runs (20 atoms): 610 to 2,132 s each on 16 vCPUs (AMD EPYC, Intel Xeon).", "PBEsol permittivity and Born charges by perturbation theory in VASP, 3 runs (20 atoms): 721 to 1,431 s each on 16 vCPUs (AMD EPYC, Intel Xeon).", "r²SCAN+rVV10 forces on displaced atoms in VASP, 4 runs (20 atoms): 716 to 920 s each on 16 vCPUs (AMD EPYC, Intel Xeon).", "r²SCAN+rVV10 relaxation under constant forces in VASP, 2 runs (20 atoms): 781 to 886 s each on 16 vCPUs (AMD EPYC).", "r²SCAN+rVV10 levels on a fine mesh in VASP (20 atoms): 352 s on 16 vCPUs (Intel Xeon).", "PBEsol relaxation under constant forces in VASP, 2 runs (20 atoms): 180 to 333 s each on 16 vCPUs (AMD EPYC).", "PBEsol levels on a fine mesh in VASP, 3 runs (20 atoms): 155 to 291 s each on 16 vCPUs (AMD EPYC).", "LDA relaxation in VASP, 3 runs (20 atoms): 174 to 1,963 s each on 16 vCPUs (AMD EPYC, Intel Xeon).", "LDA forces on displaced atoms in VASP, 3 runs (20 atoms): 133 to 547 s each on 16 vCPUs (AMD EPYC, Intel Xeon).", "LDA permittivity and Born charges by perturbation theory in VASP (20 atoms): 791 s on 16 vCPUs (AMD EPYC).", "LDA relaxation under constant forces in VASP, 2 runs (20 atoms): 186 to 203 s each on 16 vCPUs (AMD EPYC, Intel Xeon).", "LDA levels on a fine mesh in VASP (20 atoms): 167 s on 16 vCPUs (AMD EPYC).", "HSE06 single point in VASP, 2 runs (20 atoms): 312 to 410 s each on 32 vCPUs (AMD EPYC).", "dielectric-dependent hybrid single point in VASP (20 atoms): 397 s on 32 vCPUs (AMD EPYC)."]}